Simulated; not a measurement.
{"formula": "Hf2NbAl", "space_group": "P4/mmm", "property": "plasma frequency and Fermi velocity", "method": {"name": "r²SCAN", "program": "The DFT code and BoltzTraP2 26.3.1", "known_error": "In our tests on 28 metals, its plasma frequencies missed the measured ones by 13% in the median and were mostly too high, most of all in the magnets Fe and FeSn, at 1.7 and 2.6 times the measured."}, "notes": ["BoltzTraP2 interpolated the bands from 1535 irreducible k-points. The sums over the Fermi surface are at 300 K, without spin–orbit coupling. The plasma frequency is Drude's, unscreened. All electrons are taken to have one mean free path λ, which isn't calculated. Correlations that make electrons heavier are left out.", "These are the figures of the magnetic order that is given, and can change much with that order.", "The remaining notes are on the crystal's structure and ground state.", "r²SCAN can give a metal moments that are too large, or that the real one lacks, and can choose the wrong order."], "caution": "The crystal's structure or ground state is in some doubt; see the notes after the results.", "values": {"plasma_frequency_eV": 3.76, "rms_fermi_velocity_1e5_m_per_s": 3.99, "resistivity_times_mean_free_path_1e-16_ohm_m2": 14.6, "lowest_plasma_frequency_eV": 3.35, "highest_plasma_frequency_eV": 4.47, "resistivity_times_mean_free_path_along_best_axis_1e-16_ohm_m2": 10.2, "resistivity_times_mean_free_path_along_worst_axis_1e-16_ohm_m2": 18.5}, "structure": {"cell": {"a": 4.435, "c": 3.93}, "sites": [["Hf", "2e", 0, 0.5, 0.5], ["Nb", "1a", 0, 0, 0], ["Al", "1c", 0.5, 0.5, 0]], "relaxed_in": "r²SCAN", "starting_structure": "a calculated one from the Alexandria database"}, "ground_state": {"method": "r²SCAN", "program": "dft", "energy_above_hull_meV_per_atom": 46, "magnetic_order": "antiferromagnetic"}, "notes_on_the_results": {"notes": ["The plasma frequency is 3.35 eV in the ab plane and 4.47 along c, with a root mean square of 3.76. On their own k-mesh, these sums have 0.66 states per eV and atom at the Fermi level.", "The resistivity times λ is 18.5 × 10⁻¹⁶ Ω m² in the ab plane and 10.2 along c, with a harmonic mean of 14.6.", "The remaining notes are on the crystal's structure and ground state.", "Another structure of this formula, one built by analogy with a form of Ti₂NbAl, in space group Cmcm, lies 21 meV per atom below the crystal.", "In its magnetic order, a distortion strains the crystal by up to 0.5%, which is averaged out in the structure that is given."]}, "run_times": {"this_property": ["r²SCAN single point with band energies, 8 runs (8 atoms, 1,458 k-points, spin-polarised): from 23 s (bands at 225 k-points) to 90 s (bands at 320 k-points) on 16 vCPUs, summing to 6.9 min.", "BoltzTraP2, band interpolation and Boltzmann transport, 4 runs (8 atoms, 14 bands): from 5 s (97 irreducible k-points) to 16 s (1,535 irreducible k-points) on 4 vCPUs (Intel Xeon), summing to 32 s.", "Together these used 1.9 vCPU-hours."]}}